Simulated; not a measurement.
{"formula": "SrPo(BO3)2", "space_group": "R-3", "property": "refractive index and optical absorption", "method": {"name": "r²SCAN with spin–orbit coupling, by independent particles, with the shift that would give HSE06's gap without the coupling, and without excitons, local fields or phonons", "program": "dft", "known_error": "In our tests it missed 15 measured gaps of compounds of Tl, Pb or Bi by 0.4 eV on average, mostly too low, and eight refractive indices were 4% too high."}, "notes": ["Each transition is smeared by 0.1 eV, which limits how well an onset is placed.", "Local fields, which are strong in a molecule or a molecular ion, would lower the index most along its bonds, and can halve the birefringence.", "The remaining notes are on the crystal's structure and ground state.", "Nearly all the compounds of Po from which the hull is built are copies of like elements' compounds, so a missing competing phase is likelier than usual.", "Without spin–orbit coupling, the gap in r²SCAN of a compound of Pb, Bi or Po can be far wider than the real one, as it is in PbTe and Bi₂Te₃.", "With spin–orbit coupling a gap in r²SCAN is usually too narrow, so it needn't be nearer the real one than the gap without."], "structure": {"cell": {"a": 5.104, "c": 17.546}, "sites": [["Sr", "3a", 0, 0, 0], ["B", "6c", 0, 0, 0.2411], ["Po", "3b", 0, 0, 0.5], ["O", "18f", 0.0246, 0.2815, 0.2429]], "relaxed_in": "r²SCAN", "starting_structure": "a guess, made by putting other elements into another crystal's structure, with its cell estimated from like compounds, by learned potentials and a fit to DFT's volumes"}, "values": {"refractive_index_at_long_wavelengths": 1.96, "electronic_permittivity": 3.86, "refractive_index_at_589_nm": 2.03, "refractive_index_at_589_nm_by_polarisation": {"across c": 2.08, "along c": 1.94}, "birefringence_at_long_wavelengths": 0.112, "birefringence_at_589_nm": 0.134, "abbe_number": 18, "onset_of_direct_absorption_at_1_per_μm_eV": 3.92, "onset_above_band_gap_eV": 0.02, "onset_of_direct_absorption_at_10_per_μm_eV": 3.95, "direct_absorption_at_589_nm_per_μm": 0, "efficiency_of_an_ideal_solar_cell_0.5_μm_thick_by_direct_absorption_percent": 0.1}, "ground_state": {"method": "r²SCAN", "program": "dft", "energy_above_hull_meV_per_atom": 20, "magnetic_order": "none"}, "notes_on_the_results": {"notes": ["Every transition is moved up by 0.79 eV, which without the coupling would make the least direct gap 4.90 eV, as in HSE06. The coupling narrows r²SCAN's least direct gap by 0.98 eV, to 3.13 eV, which the shift makes 3.92 eV. It narrows r²SCAN's band gap by 0.97 eV, and the same change turns the 4.87 eV in HSE06 into 3.90 eV.", "All polarisations reach 1 per μm together, at 3.92 eV.", "Up to 11 eV, the mean ε₂, smoothed by 0.1 eV, has 5 peaks, of which the lowest in energy and the most prominent are 5.7 at 4.2 eV, 2.2 at 5.1 eV, 5.2 at 6.2 eV and 4.4 at 7.8 eV.", "Without the coupling, by the same functional and shift, absorption would reach 1 per μm at 4.90 eV, which is 0.03 eV above its band gap of 4.87 eV; the spread between polarisations would be 0.27 eV; the index at 589 nm would be 1.96; the Abbe number would be 28.4; a film's efficiency would be 0.0%."]}, "run_times": {"this_property": ["r²SCAN single point (10 atoms, 81 k-points): 5 s on 4 vCPUs (Intel Xeon).", "HSE06 single point with band energies (10 atoms, 50 k-points, bands at 3 k-points): 16 s on 16 vCPUs (Intel Xeon).", "r²SCAN+SOC single point with band energies (10 atoms, 81 k-points, with a search for the band edges over many further k-points): 60 s on 16 vCPUs (Intel Xeon).", "r²SCAN+SOC single point with independent-particle optics (10 atoms, 100 k-points, 6,400-point k-mesh for the optics, 70 empty bands): 31 min on 16 vCPUs (Intel Xeon).", "r²SCAN single point with independent-particle optics (10 atoms, 100 k-points, 6,400-point k-mesh for the optics, 35 empty bands): 2.5 min on 16 vCPUs (Intel Xeon).", "r²SCAN single point with independent-particle optics (10 atoms, 196 k-points, 35 empty bands, k·p interpolation between the k-points): 2.9 min on 4 vCPUs (Intel Xeon).", "Together these used 9.6 vCPU-hours."]}}